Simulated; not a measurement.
{"formula": "La3RhPt8", "space_group": "R-3m", "property": "orbital make-up of the electronic states", "method": {"name": "r²SCAN, with Löwdin's projections of the states", "program": "our DFT code", "known_error": "In our tests on 61 crystals, our DFT code and VASP agreed within 0.05 eV on a centre and 1 point on a share nine times in ten, but another choice of orbitals often changes a share by 10 to 60% of itself, and typically moves a centre by 0.1 eV, or by 0.3 for an early metal's d and 0.7 for a metal's p."}, "notes": ["Our DFT code projects the states on free atoms' orbitals, made orthogonal by Löwdin's method, and our own script averages over energy, so counts and shares are approximate.", "A shell's centre is the mean energy of the middle 80% of its filled states, over all its element's atoms, and its marks are the means around their 10% and 90% points. Its count includes its share of the bonds, so a formally empty shell has one too.", "Energies are from the Fermi level, and states are counted down to −12 eV, or −17 for La 5d. A shell may have gaps between its marks, so its centre is a mean and needn't be a level. Weight in a distant band can pull a mark far out, and the centre too.", "Densities of states are of both spins, and are converged to about 5%, except beside narrow peaks and in dips. Those at the Fermi level are averaged over about 0.1 eV, so beside a steep edge they take in its tail.", "The rest of the states lies in shells that aren't named, such as most elements' outer s, or in no orbital, as between the atoms. Most metals' empty p shells aren't projected on, so their neighbours' counts and shares take in part of that weight.", "The d shell of La is wide enough to take in part of the neighbours' states, so its weight in the filled states and at the Fermi level can be too high.", "The f shell of La is empty in the free atom, so its count is mixed in from other states, and its weight in the filled states and at the Fermi level depends much on the projection.", "These states are calculated without spin–orbit coupling, which would split Pt 5d."], "values": {"filled_shells": {"La 5d": {"electrons_per_atom": 2.1, "centre_eV": -3.3, "lower_mark_eV": -5.9, "upper_mark_eV": -0.8}, "La 4f": {"electrons_per_atom": 0.2, "centre_eV": -2.37, "lower_mark_eV": -4.8, "upper_mark_eV": -0.6}, "Rh 4d": {"electrons_per_atom": 8.3, "centre_eV": -2.39, "lower_mark_eV": -4.8, "upper_mark_eV": -0.9}, "Pt 5d": {"electrons_per_atom": 8.9, "centre_eV": -3.39, "lower_mark_eV": -5.5, "upper_mark_eV": -1.2}}, "states_at_the_fermi_level_per_eV_per_atom": 0.74, "mean_states_per_eV_per_atom_in_ranges_from_the_fermi_level": {"−1.5 to 0 eV": 0.88, "−0.3 to 0 eV": 0.57, "0 to 0.3 eV": 0.71, "0 to 1.5 eV": 0.55}, "shares_at_the_fermi_level_percent": {"Pt 5d": 51, "La 5d": 16, "Rh 4d": 11, "La 4f": 2, "the rest": 20}, "states_at_the_fermi_level_per_eV_per_atom_of_its_element": {"La 5d": 0.48, "La 4f": 0.073, "Rh 4d": 0.96, "Pt 5d": 0.56}}, "structure": {"cell": {"a": 5.44, "c": 26.912}, "sites": [["La", "3a", 0, 0, 0], ["La", "6c", 0, 0, 0.1407], ["Rh", "3b", 0, 0, 0.5], ["Pt", "6c", 0, 0, 0.3325], ["Pt", "18h", 0.1659, 0.8341, 0.249]], "relaxed_in": "r²SCAN", "starting_structure": "a calculated one from the Open Quantum Materials Database"}, "ground_state": {"method": "r²SCAN", "program": "our DFT code", "energy_above_hull_meV_per_atom": 11, "magnetic_order": "none"}, "notes_on_the_results": {"notes": ["Within 1.5 eV of the Fermi level the density of states, per eV and atom and averaged over about 0.1 eV, is highest (1.74) at −1.40 eV. Within 1.5 eV of the Fermi level it is lowest (0.23) at +0.60 eV."]}, "run_times": {"this_property": ["Our DFT code, r²SCAN single point with density of states (12 atoms, 8×8×8 k-mesh, 14×14×14 k-mesh for the density of states): 41 s on 16 vCPUs (AMD EPYC)."]}}